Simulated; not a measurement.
{"material": "amorphous SiO₂/largely crystalline HfO₂ with an oxide layer of 75% Li and 25% Mo", "family": "dipole layers between amorphous silica and largely crystalline hafnia", "design": {"dopant": "Mo", "codopant": "Li", "share": 75}, "added_cations_1e14_per_cm2": {"Li": 5.44, "Mo": 1.81}, "method": "Learned potentials made this structure. NEP89 quenched the two films, and PET-MAD relaxed them, and then, with every mass set to 25 u, melted the middle of the stack at 5000 K, held it at 3200 K for 4.5 ps, cooled it to 1400 K in 9 ps and then to 100 K, and relaxed it. r²SCAN at 500 eV (PAW, Γ point, dipole correction) then relaxed it for up to 12 steps, towards 0.12 eV/Å. Atoms tagged 0 stayed where the potentials put them, and those tagged 2 moved as one body. The undoped stacks' and crystalline oxides' values were calculated beforehand in the DFT code, with the same PAW files. A threshold shift is the vacuum step of a blank, which is the same stack with a layer of HfO₂, less this stack's.", "check_against_measurements": "This method missed its check: for six elements, differences between mean shifts were 0.32 V off, where 0.25 was allowed and predicting no change gives 0.44. That supports a large change's direction, and not its size. The other quantities are unchecked. No measured shift was compared for Li. No measured shift was compared for Mo.", "limits": "There is no silicon channel, gate metal or fixed charge, and the layer was put at the interface by hand. The potentials have no explicit long-range electrostatics. PET-MAD's energies favour large dipoles more than r²SCAN's do, so it probably exaggerates differences between layers. The slab's free faces can set its gap. The melt's height is fixed by an assumed volume for each oxide, which the added thickness mostly repeats.", "note": "This is one small glass. Its step scatters from glass to glass by 0.6 to 1.2 V, depending on the layer, so only the mean of many is a prediction. A state's shares are as the DFT code divides it among the atoms, and another division would give other shares.", "zero_of_the_shifts": "The blank only adds HfO₂ to HfO₂, which should shift nothing, yet its vacuum step lies 0.26 ± 0.05 V from that of the stack with no layer, for an unknown cause. So the zero of these shifts is unsure by about that much, and those from the blank were mostly more negative than the measured ones.", "threshold_shift_of_all_cells_V": {"mean": -0.818, "standard_error": 0.082, "cells": 128, "mean_from_the_stack_with_no_layer": -0.553}, "r2SCAN": {"vacuum_step_hafnia_less_silica_eV": -3.084, "slab_gap_eV": 0.612, "highest_filled_state_shares": {"O": 0.93, "Si": 0.05, "Hf": 0.0, "Li": 0.02, "Mo": 0.0}, "lowest_empty_state_shares": {"O": 0.37, "Si": 0.01, "Hf": 0.02, "Li": 0.01, "Mo": 0.59}, "threshold_shift_V": 1.226, "largest_force_left_eV_per_angstrom": 0.052, "dopants": {"Li": {"effective_coordination_number": 3.18, "oxygen_bond_angstrom": 1.988, "share_of_its_oxygens_on_Si": 0.29, "share_of_its_oxygens_on_Hf": 0.65}, "Mo": {"effective_coordination_number": 3.95, "oxygen_bond_angstrom": 1.797, "share_of_its_oxygens_on_Si": 0.44, "share_of_its_oxygens_on_Hf": 0.22}}, "Si_O_Si_bridges": 42, "oxygens_on_one_Si": 12, "O_O_bonds": 0}, "structure_from_the_learned_potentials": {"cell_angstrom": [10.5, 10.5, 28.0], "elements": "O O Si O Si O O O O O Si Si O O O O O O O Si O O Si O O O O O Si O O O O Si O Si O Si O O Si O O O Si O O O Si O Si Si Si Si Si O O O O O O O O O Si Si Si Si O Si O Si Hf O O O Hf Hf O O O O O O Hf Hf O O O O O O O O O O O O O O O Hf Hf O O Hf Hf O O Hf Hf O O O Hf O O Hf Hf Hf O Hf O O O O O Hf O O Hf Hf O Hf O O O O Hf Hf O O Hf Hf Li Li O O O O O Mo O O Li O Li O Mo Li Li", "tags": "00010011011110000011101100110101000001010110010010111111110011111000000011221221212122212111122122222211211112222122112211212112221121111212111211111111111111111", "positions_angstrom": [[3.497, 2.172, 6.178], [4.709, 10.22, 8.505], [0.591, 2.062, 8.54], [7.506, 2.644, 9.271], [2.102, 1.363, 6.188], [1.678, 7.81, 5.08], [0.866, 2.064, 10.113], [2.847, 3.342, 11.367], [9.574, 1.588, 8.196], [8.663, 0.789, 10.631], [6.764, 4.026, 9.686], [9.846, 3.851, 13.414], [5.359, 3.711, 10.485], [1.025, 2.388, 5.522], [9.637, 4.157, 6.271], [4.038, 8.484, 5.732], [7.383, 0.137, 8.147], [5.687, 0.768, 6.338], [4.686, 7.476, 10.865], [3.991, 4.398, 10.959], [9.634, 6.5, 10.414], [10.448, 8.305, 8.813], [4.741, 0.979, 9.534], [7.507, 5.02, 10.734], [1.365, 6.654, 7.46], [8.922, 6.267, 7.891], [7.831, 8.183, 9.478], [2.338, 7.802, 9.737], [2.509, 8.99, 5.838], [8.718, 3.464, 14.561], [2.26, 10.498, 5.313], [3.29, 1.043, 10.254], [4.19, 7.248, 8.109], [8.236, 1.189, 9.015], [9.948, 6.637, 5.545], [6.011, 10.142, 7.479], [7.526, 5.428, 5.851], [3.726, 6.992, 9.609], [5.747, 3.474, 6.253], [3.08, 7.563, 12.954], [4.978, 2.168, 6.792], [7.139, 9.101, 14.311], [0.701, 4.286, 14.206], [4.911, 2.234, 8.435], [9.001, 5.64, 6.4], [5.587, 7.274, 13.443], [5.216, 6.1, 6.213], [1.629, 1.094, 7.736], [2.046, 0.517, 13.791], [0.963, 3.523, 7.9], [4.485, 6.877, 12.367], [9.118, 7.379, 9.102], [8.698, 1.532, 12.113], [2.183, 1.916, 11.013], [7.175, 7.586, 13.723], [3.472, 5.406, 9.807], [4.233, 5.299, 12.298], [1.788, 1.092, 12.329], [6.573, 4.87, 8.306], [2.074, 9.091, 7.391], [9.952, 2.569, 12.396], [5.797, 0.604, 10.665], [9.348, 5.143, 12.619], [5.905, 3.99, 14.195], [8.574, 5.984, 11.486], [6.244, 4.941, 6.698], [4.938, 7.596, 6.74], [1.471, 7.997, 8.386], [6.199, 8.6, 7.013], [1.042, 6.544, 5.862], [1.518, 5.007, 5.578], [0.704, 3.779, 6.297], [9.89, 9.002, 18.673], [4.791, 3.11, 17.844], [6.299, 6.412, 21.105], [9.799, 3.889, 20.915], [8.559, 3.11, 16.606], [8.049, 5.296, 21.397], [8.045, 9.175, 22.851], [8.102, 10.048, 19.202], [6.299, 3.887, 20.913], [8.003, 5.136, 19.396], [2.799, 6.411, 21.106], [1.46, 7.146, 15.136], [4.548, 5.297, 21.397], [1.047, 0.049, 21.383], [8.052, 6.736, 22.917], [7.42, 2.503, 18.289], [9.798, 1.168, 21.097], [6.438, 10.226, 16.832], [9.47, 7.046, 18.467], [1.766, 1.63, 14.889], [7.344, 4.804, 17.003], [4.546, 9.176, 22.855], [4.549, 6.736, 22.92], [1.333, 5.236, 19.279], [6.296, 9.14, 20.901], [4.547, 3.922, 22.866], [9.799, 6.414, 21.095], [4.546, 1.481, 22.912], [9.799, 9.142, 20.899], [6.299, 7.886, 22.487], [2.849, 6.821, 18.834], [1.853, 3.52, 16.771], [2.799, 9.137, 20.901], [8.164, 6.806, 16.828], [9.9, 4.994, 18.798], [4.414, 5.248, 19.282], [5.519, 1.29, 13.79], [1.048, 5.297, 21.396], [9.799, 7.884, 22.482], [1.049, 3.923, 22.868], [1.048, 1.48, 22.914], [4.117, 8.277, 18.378], [2.799, 7.886, 22.488], [2.798, 1.163, 21.095], [1.419, 8.173, 18.627], [3.021, 3.636, 18.467], [9.799, 2.63, 22.495], [6.298, 2.629, 22.493], [1.142, 9.642, 14.108], [1.159, 1.523, 16.766], [8.047, 3.922, 22.869], [9.997, 3.118, 18.085], [2.797, 3.887, 20.912], [6.564, 7.524, 17.699], [2.856, 5.812, 17.139], [4.547, 0.047, 21.381], [1.044, 6.735, 22.917], [6.298, 1.164, 21.099], [8.103, 10.404, 15.546], [6.336, 4.11, 18.69], [8.048, 1.48, 22.915], [2.703, 10.0, 18.618], [7.816, 6.708, 14.909], [7.881, 7.242, 12.308], [2.116, 10.242, 16.772], [1.047, 9.175, 22.854], [1.254, 5.207, 15.847], [8.048, 0.05, 21.382], [0.738, 10.499, 19.218], [3.914, 8.322, 15.524], [6.184, 9.322, 18.593], [2.798, 2.629, 22.491], [9.115, 1.793, 19.155], [5.144, 9.981, 14.867], [3.469, 10.195, 13.821], [9.641, 1.184, 16.392], [8.991, 8.915, 16.735], [4.643, 0.066, 19.222], [7.411, 2.607, 12.205], [2.543, 8.409, 14.466], [7.167, 1.856, 15.714], [2.436, 1.736, 18.441], [4.817, 0.462, 12.234], [8.465, 0.719, 13.52], [6.965, 9.438, 10.395], [9.956, 5.288, 16.691], [6.73, 2.547, 13.928], [5.932, 1.588, 17.31], [4.835, 7.243, 16.81]]}, "structure_after_r2SCAN": {"cell_angstrom": [10.5, 10.5, 28.0], "elements": "O O Si O Si O O O O O Si Si O O O O O O O Si O O Si O O O O O Si O O O O Si O Si O Si O O Si O O O Si O O O Si O Si Si Si Si Si O O O O O O O O O Si Si Si Si O Si O Si Hf O O O Hf Hf O O O O O O Hf Hf O O O O O O O O O O O O O O O Hf Hf O O Hf Hf O O Hf Hf O O O Hf O O Hf Hf Hf O Hf O O O O O Hf O O Hf Hf O Hf O O O O Hf Hf O O Hf Hf Li Li O O O O O Mo O O Li O Li O Mo Li Li", "tags": "00010011011110000011101100110101000001010110010010111111110011111000000011221221212122212111122122222211211112222122112211212112221121111212111211111111111111111", "positions_angstrom": [[3.497, 2.172, 6.178], [4.709, 10.22, 8.505], [0.591, 2.062, 8.54], [7.499, 2.619, 9.273], [2.102, 1.363, 6.188], [1.678, 7.81, 5.08], [0.887, 2.017, 10.103], [2.84, 3.284, 11.354], [9.574, 1.588, 8.196], [8.668, 0.685, 10.577], [6.749, 3.995, 9.661], [9.875, 3.715, 13.321], [5.354, 3.686, 10.478], [1.025, 2.388, 5.522], [9.637, 4.157, 6.271], [4.038, 8.484, 5.732], [7.383, 0.137, 8.147], [5.687, 0.768, 6.338], [4.615, 7.433, 10.893], [3.97, 4.35, 10.935], [9.668, 6.444, 10.38], [10.448, 8.305, 8.813], [4.777, 0.974, 9.524], [7.546, 4.918, 10.713], [1.365, 6.654, 7.46], [8.922, 6.267, 7.891], [7.845, 8.156, 9.502], [2.324, 7.778, 9.738], [2.509, 8.99, 5.838], [8.772, 3.282, 14.471], [2.26, 10.498, 5.313], [3.351, 0.989, 10.305], [4.19, 7.248, 8.109], [8.236, 1.189, 9.015], [9.948, 6.637, 5.545], [6.011, 10.142, 7.479], [7.526, 5.428, 5.851], [3.703, 6.962, 9.596], [5.747, 3.474, 6.253], [2.976, 7.402, 13.008], [4.978, 2.168, 6.792], [7.169, 8.918, 14.185], [0.774, 4.1, 14.067], [4.911, 2.234, 8.435], [9.001, 5.64, 6.4], [5.532, 7.178, 13.416], [5.216, 6.1, 6.213], [1.629, 1.094, 7.736], [1.98, 0.328, 13.718], [0.963, 3.523, 7.9], [4.393, 6.801, 12.369], [9.129, 7.367, 9.099], [8.712, 1.407, 12.052], [2.196, 1.852, 11.0], [7.138, 7.403, 13.626], [3.464, 5.369, 9.787], [4.196, 5.217, 12.297], [1.787, 0.991, 12.288], [6.573, 4.87, 8.306], [2.074, 9.091, 7.391], [9.963, 2.438, 12.308], [5.844, 0.59, 10.637], [9.399, 5.031, 12.562], [5.877, 3.71, 14.168], [8.617, 5.881, 11.43], [6.244, 4.941, 6.698], [4.938, 7.596, 6.74], [1.471, 7.997, 8.386], [6.199, 8.6, 7.013], [1.042, 6.544, 5.862], [1.518, 5.007, 5.578], [0.704, 3.779, 6.297], [9.967, 8.632, 18.485], [4.848, 2.769, 17.656], [6.379, 6.003, 20.934], [9.879, 3.48, 20.744], [8.6, 2.812, 16.453], [8.129, 4.887, 21.226], [8.125, 8.766, 22.68], [8.184, 9.69, 19.051], [6.379, 3.478, 20.742], [8.093, 4.744, 19.229], [2.879, 6.002, 20.935], [1.399, 6.982, 15.231], [4.628, 4.888, 21.226], [1.127, -0.36, 21.212], [8.132, 6.328, 22.746], [7.457, 2.176, 18.13], [9.878, 0.759, 20.926], [6.505, 9.926, 16.724], [9.528, 6.7, 18.335], [1.674, 1.419, 14.84], [7.381, 4.487, 16.844], [4.626, 8.767, 22.683], [4.629, 6.327, 22.749], [1.425, 4.869, 19.111], [6.376, 8.73, 20.73], [4.627, 3.514, 22.695], [9.879, 6.005, 20.924], [4.627, 1.072, 22.74], [9.879, 8.733, 20.728], [6.38, 7.477, 22.316], [2.94, 6.469, 18.664], [1.862, 3.241, 16.694], [2.879, 8.728, 20.729], [8.218, 6.481, 16.674], [9.985, 4.645, 18.637], [4.491, 4.877, 19.126], [5.495, 1.041, 13.622], [1.128, 4.888, 21.224], [9.879, 7.475, 22.311], [1.129, 3.514, 22.696], [1.128, 1.071, 22.742], [4.189, 7.931, 18.215], [2.879, 7.476, 22.317], [2.878, 0.754, 20.924], [1.497, 7.805, 18.457], [3.091, 3.276, 18.318], [9.879, 2.221, 22.324], [6.378, 2.22, 22.322], [1.061, 9.464, 13.988], [1.14, 1.242, 16.704], [8.127, 3.513, 22.698], [10.065, 2.752, 17.922], [2.877, 3.478, 20.741], [6.618, 7.175, 17.564], [2.993, 5.51, 16.961], [4.627, -0.362, 21.21], [1.124, 6.326, 22.746], [6.378, 0.755, 20.928], [8.143, 10.133, 15.439], [6.386, 3.785, 18.502], [8.128, 1.071, 22.744], [2.768, 9.635, 18.408], [7.737, 6.482, 14.8], [7.869, 7.094, 12.241], [2.074, 9.887, 16.591], [1.127, 8.766, 22.682], [1.34, 4.942, 15.721], [8.128, -0.359, 21.211], [0.822, 10.135, 19.054], [3.922, 8.16, 15.45], [6.254, 8.969, 18.439], [2.878, 2.22, 22.32], [9.088, 1.375, 18.917], [5.149, 9.722, 14.641], [3.396, 10.027, 13.815], [9.644, 0.854, 16.296], [9.035, 8.573, 16.588], [4.706, -0.302, 19.062], [7.418, 2.466, 12.14], [2.449, 8.26, 14.525], [7.194, 1.576, 15.578], [2.532, 1.368, 18.277], [4.665, 0.32, 12.06], [8.473, 0.573, 13.433], [7.088, 9.511, 10.354], [10.025, 4.96, 16.558], [6.702, 2.281, 13.826], [5.968, 1.26, 17.163], [4.87, 6.942, 16.588]]}, "run_times": ["melt and quench of 2 cells with the learned potential PET-MAD, 64 runs (161 atoms): 2,026 to 5,312 s each on 4 vCPUs (AMD EPYC, Intel Xeon).", "r²SCAN relaxation, 128 runs (161 atoms): 101 to 1,311 s each on 16 vCPUs (AMD EPYC, Intel Xeon).", "HSE06 single point, 4 runs (161 atoms): 416 to 1,036 s each on 16 vCPUs (AMD EPYC, Intel Xeon)."]}